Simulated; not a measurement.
{"formula": "Ba4B2ON4", "space_group": "Cmce", "property": "point defect", "of": {"defect": "K on Ba's site", "site": ["Ba", "8f", 0, 0.1936, 0.3065]}, "method": {"name": "DD-RSH-CAM supercell at one k-point, with the atoms held where r²SCAN left them after a search in PBEsol, and corrected for its size", "program": "VASP 6.6.1, with our DFT code for the band gap and the permittivities, and pydefect 0.10.1 for the correction", "known_error": "Four deep acceptors' levels were 0.4 to 1.2 eV deeper than measured."}, "notes": ["Charges from +1 to −1 were calculated, in a supercell of 66 atoms whose images lie 10.3 Å apart. There, at one mean-value k-point, away from Γ, VASP relaxed eleven defect structures with PBEsol, and then, with r²SCAN, the best at each charge that the defect held. A relaxation stops, often at its first step in the second functional, once it is predicted to gain under 4 meV more in the first or 8 meV in the second, and that gain is counted. One that runs out of steps may have up to 50 meV left. The size correction (after Kumagai and Oba) uses a static permittivity of 16.3 to 18.0 by axis. Of two sites it is on the one that is lowest at a charge of −1, by 0.01 eV in PBEsol. Its other charges were started only there, and on another site its levels may differ.", "Only the nearest neighbours are listed, so longer bonds may be left out.", "In our tests on nine oxides of Zn, Cd or main-group metals, DD-RSH-CAM's gap was always wider than the measured one, by 0.7 eV on average. So this gap may be too wide, and levels may lie nearer one edge or both than is given.", "The remaining notes are on the crystal's structure and ground state.", "The gap in r²SCAN is typically 20 to 30% too narrow, by our tests."], "structure": {"cell": {"a": 15.813, "b": 7.295, "c": 7.323}, "sites": [["Ba", "8d", 0.1741, 0, 0], ["Ba", "8f", 0, 0.1936, 0.3065], ["B", "8d", 0.3623, 0, 0], ["O", "4a", 0, 0, 0], ["N", "16g", 0.1342, 0.13, 0.6289]], "relaxed_in": "r²SCAN", "starting_structure": "a measured one from the Crystallography Open Database"}, "values": {"host_band_gap_eV": 4.9, "stable_charges": [0, -1], "further_charges_may_be_stable": true, "transition_levels": [{"charges": "0/-1", "above_valence_band_eV": 0.95, "below_conduction_band_eV": 3.96}]}, "ground_state": {"method": "r²SCAN", "program": "our DFT code", "energy_above_hull_meV_per_atom": 0, "magnetic_order": "none"}, "notes_on_the_results": {"notes": ["VASP then ran DD-RSH-CAM on three of the defect's structures and on the perfect cell, with the atoms held. Those are the states that were stable in r²SCAN or might become so, and the hybrid hasn't tested any other charge. The valence-band top is the perfect cell's highest level, moved by r²SCAN's step from its k-point to the true top, and the gap of 4.9 eV is DD-RSH-CAM's by our DFT code. DD-RSH-CAM's share of exact exchange falls from 100% at short range to 24% at long range, which is the inverse of the crystal's electronic permittivity, and is half way between at 0.4 Å.", "As the Fermi level rises through the gap, the defect's charge goes from 0 to −1. (0/−1) lies 0.95 eV above the valence-band top and 3.96 eV below the conduction-band bottom. No positive state was found to be stable in the gap (but no starting structure put a second hole into the first one's distortion).", "Counting from the valence-band top, the study from r²SCAN's energies, in HSE06's gap of 4.0 eV, has (0/−1) at 0.56 eV. That puts (0/−1) 3.44 eV below HSE06's conduction-band bottom. That study's energy at a charge of 0 isn't plain r²SCAN's, whose self-interaction tends to spread a carrier. The trapped hole's energy is taken from its orbital, as calculated in the same structure without that carrier.", "At a charge of −1, it has 2 O at 2.69 Å, 6 N at 2.93 to 3.28 Å and 2 B at 2.97 Å, where Ba had 2 O at 2.65 Å, 6 N at 2.80 to 3.21 Å and 2 B at 2.96 Å. At a charge of 0, with one unpaired electron and 79% of the atoms' spin on two N, it has 2 O at 2.68 Å, 6 N at 2.88 to 3.33 Å and 2 B at 2.95 to 3.02 Å, where Ba had 2 O at 2.65 Å, 6 N at 2.80 to 3.21 Å and 2 B at 2.96 Å.", "With self-interaction taken out, the study in r²SCAN traps a hole 0.56 eV from the valence-band top, at a charge of 0. Methods can differ by half an eV or more on such a carrier, even on one structure."]}, "run_times": {"this_property": ["Our DFT code, r²SCAN DFPT permittivity and Born charges with their ground state (22 atoms, 36 k-points, further k-points of its own for the field's response): 16 s on 16 vCPUs (AMD EPYC).", "Our DFT code, RPA@r²SCAN dielectric matrix at one q-point with its ground state (22 atoms, 4 k-points, 1,762 empty bands, 150 eV screening cutoff): 59 s on 16 vCPUs (AMD EPYC).", "Our DFT code, DD-RSH-CAM single point (22 atoms, 3×3×3 k-mesh): 2.1 min on 16 vCPUs (Intel Xeon).", "Our DFT code, DD-RSH-CAM's screened stand-in single point with band energies (22 atoms, 3×3×3 k-mesh, bands at 2 k-points): 75 s on 16 vCPUs (AMD EPYC).", "Our DFT code, r²SCAN single point (22 atoms, 36 k-points): 8 s on 4 vCPUs (AMD EPYC).", "Our DFT code, HSE06 single point with band energies, 2 runs (22 atoms, 3×3×3 k-mesh): 55 s (bands at 1 k-point) and 2.9 min (bands at 2 k-points) on 16 vCPUs.", "Our DFT code, r²SCAN single point with band energies (22 atoms, 48 k-points, bands at 4 k-points): 15 s on 4 vCPUs (AMD EPYC).", "Our DFT code, r²SCAN DFPT Γ-point phonons, permittivity and Born charges with their ground state (22 atoms, 36 k-points, further k-points of its own for the field's response): 55 s on 16 vCPUs (AMD EPYC).", "pydefect, finite-size charge corrections, 18 runs: 2 to 4 s each on 4 vCPUs (AMD EPYC), summing to 51 s.", "Its runs, timed or not, include those on the perfect crystal, and the semilocal search for the defect's structures."]}}